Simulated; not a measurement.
{"formula": "LiNiPO4", "space_group": "Pnma", "property": "relaxed structure and ground state", "method": {"name": "rVV10", "program": "VASP 6.6.1", "in_general": "The crystal is relaxed with density functional theory in VASP, a plane-wave PAW code, using rVV10, a nonlocal van der Waals functional, with spin. DFT starts from a learned potential's guess (PET-MAD or PET-OMat) where that lies near the starting structure, and from the starting structure too where the guess goes far. A few collinear magnetic orders are tried wherever a moment survives, and the relaxation keeps the starting symmetry unless such an order lowers it. All this is at 0 K, for perfectly ordered crystals, without zero-point energy, spin–orbit coupling or a Hubbard U. VASP gives the energies, forces and stresses, and our own optimiser moves the atoms and the cell, with the stress corrected for the finite cutoff.", "caveats": ["This functional's exchange is a GGA's, which makes a magnetic insulator's gap far too narrow, or closes it. In our test rev-vdW-DF2 gave NiCl₂ 1.0 eV, where HSE06 gave 4.2."]}, "notes": ["This functional's exchange is a GGA's, which makes a magnetic insulator's gap far too narrow, or closes it. In our test rev-vdW-DF2 gave NiCl₂ 1.0 eV, where HSE06 gave 4.2."], "structure": {"cell": {"a": 10.111, "b": 5.904, "c": 4.719}, "sites": [["Li", "4a", 0, 0, 0], ["Ni", "4c", 0.2251, 0.25, 0.4846], ["P", "4c", 0.4066, 0.25, 0.9189], ["O", "4c", 0.0499, 0.25, 0.7055], ["O", "4c", 0.4033, 0.25, 0.2451], ["O", "8d", 0.1656, 0.5408, 0.2754]], "relaxed_in": "rVV10", "starting_structure": "a measured one from the Crystallography Open Database", "before_relaxation": {"space_group": "Pnma", "cell": {"a": 10.032, "b": 5.854, "c": 4.677}, "sites": [["Li", "4a", 0, 0, 0], ["Ni", "4c", 0.2244, 0.25, 0.4825], ["P", "4c", 0.4057, 0.25, 0.9167], ["O", "4c", 0.0508, 0.25, 0.6978], ["O", "4c", 0.3992, 0.25, 0.2427], ["O", "8d", 0.1668, 0.5439, 0.2783]]}}, "values": {"volume_Å3_per_atom": 10.06, "density_g_per_cm3": 3.79, "formation_energy_eV_per_atom": -1.986, "band_gap_eV": 1.57, "least_direct_gap_eV": 1.62, "magnetic_order": "antiferromagnetic", "net_spin_moment_μB_per_formula_unit": 0.0, "largest_atomic_spin_moment_μB": 1.56}, "measured": ["Measured at an unlisted temperature: a = 10.032 Å, b = 5.854 Å and c = 4.677 Å (Abrahams and Easson, Acta Crystallographica C, 1993; COD 2001689). The relaxed volume is 2.6% larger. In the measured cell, the relaxed fractional coordinates put every atom within 0.05 Å of its measured place."], "notes_on_the_results": {"notes": ["Relaxed LiNiPO₄: space group Pnma, 28 atoms in the primitive cell, 10.06 Å³ per atom, 3.79 g/cm³", "Neighbours: Li has 6 O (2 at 2.09, 2 at 2.13 and 2 at 2.14 Å) [LiO₆ octahedron, angles 73 to 107°]. Ni has 6 O at 2.06 to 2.15 Å [NiO₆ octahedron, angles 70 to 112°]. P has 4 O (1 at 1.54, 1 at 1.56 and 2 at 1.59 Å). O1 has 1 P at 1.56 Å, 1 Ni at 2.06 Å and 2 Li at 2.09 Å. O2 has 1 P at 1.54 Å, 1 Ni at 2.13 Å and 2 Li at 2.14 Å. O3 has 1 P at 1.59 Å, 2 Ni at 2.07 and 2.15 Å and 1 Li at 2.13 Å. The shortest Li–Li distance is 2.95 Å, Li–Ni 3.15 Å and Ni–Ni 3.81 Å.", "Formation energy: −1.986 eV per atom, from bcc Li (space group Im-3m), ferromagnetic fcc Ni (space group Fm-3m), black P (space group Cmce; measured enthalpies usually start from red P or else from white P, which lies higher) and O₂ molecules.", "Magnetism: antiferromagnetic, with no net moment. Spins are opposed in all of the Ni–Ni pairs at 3.81 Å and in none at 4.72 Å. The spins form alternating (010) layers, 3.0 Å apart. The moments within atomic spheres, whose radii are about 0.4 of each atom's shortest bond and so grow with it, are Ni ±1.56, O1 ±0.04, O2 ±0.04 μB.", "This is the lowest state found from 13 collinear starts. On the structure relaxed from parallel spins, rougher runs with fewer k-points give the states these energies in meV per Ni, by the share of Ni–Ni pairs that are opposed: this order (all at 3.81 Å, none at 4.72 Å and all at 5.44 Å), −31; half at 3.81 Å, all at 4.72 Å and half at 5.44 Å, −22; half at 3.81 Å, none at 4.72 Å and half at 5.44 Å, −22; all at 3.81 Å, none at 4.72 Å and none at 5.44 Å, −22; parallel, 0. With each relaxed and with the full k-points, this state lies 31 meV per Ni below parallel spins. The list leaves out further states, from −18.0 up.", "Band gap (rVV10): 1.57 eV, indirect, from Γ to the zone-boundary point k = (0, 0.5, 0.5). The least direct gap is 1.62 eV, at the zone-boundary point k = (0, 0.5, 0.5). Here k is in the reciprocal axes of the conventional cell."]}, "run_times": {"this_calculation": ["The learned potential PET-OMat, first guess at the structure, which DFT may not use (28 atoms): 10 s on 4 vCPUs (AMD EPYC).", "VASP, rVV10 single point, 19 runs: from 67 s (28 atoms, 18 k-points, light settings) to 6.1 min (28 atoms, 18 k-points, spin-polarised, light settings) on 32 vCPUs, summing to 66 min.", "The learned potential PET-OMat, finite-difference Hessian to precondition DFT's relaxation, 2 runs (28 atoms): 11 to 13 s each on 4 vCPUs (AMD EPYC).", "VASP, rVV10 relaxation, 2 runs (28 atoms, 16 k-points, spin-polarised, 3 steps): 4.4 to 6.0 min each on 32 vCPUs (AMD EPYC).", "VASP, rVV10 single point with band energies (28 atoms, 105 k-points, bands at 102 k-points, spin-polarised): 15 min on 32 vCPUs (AMD EPYC).", "Together these used 48 vCPU-hours."]}}